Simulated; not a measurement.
{"formula": "LiPb2BiTe4", "space_group": "P2/m", "property": "orbital make-up of the electronic states", "method": {"name": "r²SCAN+rVV10, with Löwdin's projections of the states", "program": "our DFT code", "known_error": "In our tests on 61 crystals, our DFT code and VASP agreed within 0.05 eV on a centre and 1 point on a share nine times in ten, but another choice of orbitals often changes a share by 10 to 60% of itself, and typically moves a centre by 0.1 eV, or by 0.3 for an early metal's d and 0.7 for a metal's p."}, "notes": ["Our DFT code projects the states on free atoms' orbitals, made orthogonal by Löwdin's method, and our own script averages over energy, so counts and shares are approximate.", "A shell's centre is the mean energy of the middle 80% of its filled states, over all its element's atoms, and its marks are the means around their 10% and 90% points. Its count includes its share of the bonds, so a formally empty shell has one too.", "Energies are from the valence-band top, and states are counted down to −17 eV. A shell may have gaps between its marks, so its centre is a mean and needn't be a level. Weight in a distant band can pull a mark far out, and the centre too.", "The shares of the highest filled and the lowest empty state are means over any states that are degenerate with them. Those within 0.3 eV can differ, since a flatter band nearby can outweigh that state.", "The rest of the states lies in shells that aren't named, such as most elements' outer s, or in no orbital, as between the atoms. Most metals' empty p shells aren't projected on, so their neighbours' counts and shares take in part of that weight.", "These states are calculated without spin–orbit coupling, which would split Bi 6p, Pb 6p and Te 5p, and could mix or swap the make-up of the band edges.", "The remaining notes are on the crystal's structure and ground state.", "Without spin–orbit coupling, the gap in r²SCAN+rVV10 of a compound of Pb, Bi or Po can be far wider than the real one, as it is in PbTe and Bi₂Te₃.", "With spin–orbit coupling a gap in r²SCAN+rVV10 is usually too narrow, so it needn't be nearer the real one than the gap without."], "values": {"filled_shells": {"Pb 6s": {"electrons_per_atom": 1.9, "centre_eV": -7.76, "lower_mark_eV": -10.5, "upper_mark_eV": -2.3}, "Pb 6p": {"electrons_per_atom": 1.8, "centre_eV": null, "lower_mark_eV": null, "upper_mark_eV": -1.4}, "Bi 6s": {"electrons_per_atom": 2.0, "centre_eV": -11.14, "lower_mark_eV": -13.0, "upper_mark_eV": -5.1}, "Bi 6p": {"electrons_per_atom": 2.5, "centre_eV": null, "lower_mark_eV": null, "upper_mark_eV": -1.8}, "Te 5s": {"electrons_per_atom": 1.8, "centre_eV": -10.77, "lower_mark_eV": -12.2, "upper_mark_eV": -7.7}, "Te 5p": {"electrons_per_atom": 4.5, "centre_eV": -2.21, "lower_mark_eV": -4.9, "upper_mark_eV": -0.7}}, "shares_within_0.3_eV_of_the_valence_band_top_percent": {"Te 5p": 78, "Pb 6s": 13, "Pb 6p": 3, "Bi 6p": 2, "Te 5s": 1, "Bi 6s": 1, "the rest": 2}, "shares_within_0.3_eV_of_the_conduction_band_bottom_percent": {"Bi 6p": 42, "Pb 6p": 36, "Te 5p": 10, "Te 5s": 9, "the rest": 3}, "shares_of_the_highest_filled_state_percent": {"Te 5p": 79, "Pb 6s": 16, "Bi 6p": 1, "the rest": 3}, "shares_of_the_lowest_empty_state_percent": {"Bi 6p": 44, "Pb 6p": 32, "Te 5s": 17, "Te 5p": 4, "the rest": 3}}, "structure": {"cell": {"a": 7.711, "b": 4.489, "c": 7.744, "beta": 108.99}, "sites": [["Li", "1a", 0, 0, 0], ["Pb", "1f", 0, 0.5, 0.5], ["Pb", "1g", 0.5, 0, 0.5], ["Bi", "1e", 0.5, 0.5, 0], ["Te", "2m", 0.246, 0, 0.7652], ["Te", "2n", 0.2401, 0.5, 0.2353]], "relaxed_in": "r²SCAN+rVV10", "starting_structure": "a calculated one from the Alexandria database"}, "ground_state": {"method": "r²SCAN+rVV10", "program": "our DFT code", "energy_above_hull_meV_per_atom": 32, "magnetic_order": "none"}, "notes_on_the_results": {"notes": ["Part of Pb 6p lies far down, among the s bands, which pull its lower mark down to −10.6 eV, and can pull its centre too, which comes out at −3.59 eV, so neither is given as a value.", "Part of Bi 6p lies far down, among the s bands, which pull its lower mark down to −9.3 eV, and can pull its centre too, which comes out at −3.89 eV, so neither is given as a value.", "The remaining notes are on the crystal's structure and ground state.", "Spin–orbit coupling takes the ground state's density of states at the Fermi level from 0.00 to 0.05 per eV per atom."]}, "run_times": {"this_property": ["Our DFT code, r²SCAN+rVV10 single point with density of states (8 atoms, 112 k-points, 832-point k-mesh for the density of states): 62 s on 16 vCPUs (Intel Xeon)."]}}